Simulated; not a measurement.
{"formula": "Ba5As2O2", "space_group": "Fmmm", "property": "Bader charges", "method": {"name": "r²SCAN+rVV10, with Bader's analysis of the density", "program": "our DFT code", "known_error": "In our tests on over 100 crystals, our DFT code's and VASP's mean charges of an element differed by 0.01 e in the median, and by about 0.3 e at most, in perchlorates, where our DFT code's match a calculation with all the electrons."}, "notes": ["Sites are numbered by element in the order of the structure's list, and are given only where an element's atoms differ by 0.05 e or more.", "A Bader charge is not an oxidation state: in a salt it's usually smaller, and in an alloy it also counts how the atoms share the space.", "Our own script averages the atoms' charges, and gives any maximum of the density on a bond between two like atoms of a non-metal or metalloid to those atoms."], "caution": "The crystal's structure or ground state is in some doubt; see the notes after the results.", "values": {"mean_charges_e": {"Ba": 1.35, "As": -1.91, "O": -1.47}, "charges_of_unlike_sites_e": {"Ba1": 1.32, "Ba2": 1.36, "Ba3": 1.32, "Ba4": 1.38}, "mean_basin_volumes_Å3": {"Ba": 29.8, "As": 49.4, "O": 19.6}}, "structure": {"cell": {"a": 10.303, "b": 10.439, "c": 21.381}, "sites": [["Ba", "8f", 0.25, 0.25, 0.25], ["Ba", "8h", 0, 0.1749, 0], ["Ba", "8i", 0, 0, 0.2383], ["Ba", "16n", 0.2251, 0, 0.3911], ["As", "16m", 0, 0.2343, 0.3565], ["O", "8d", 0.25, 0, 0.25], ["O", "8g", 0.1747, 0, 0]], "relaxed_in": "r²SCAN+rVV10", "starting_structure": "a calculated one from the Alexandria database"}, "ground_state": {"method": "r²SCAN+rVV10", "program": "our DFT code", "energy_above_hull_meV_per_atom": 31, "magnetic_order": "none"}, "notes_on_the_results": {"notes": ["The remaining notes are on the crystal's structure and ground state.", "Another structure of this formula, one from OQMD in space group Ima2, lies 10 meV per atom below the crystal.", "At its size, the gap in r²SCAN+rVV10 is typically 20 to 40% too narrow, by our tests, and can be under half the real one."]}, "run_times": {"this_property": ["Our DFT code, r²SCAN+rVV10 single point with Bader charges (18 atoms, 75 k-points): 16 s on 16 vCPUs (AMD EPYC)."]}}